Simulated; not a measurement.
{"material": "amorphous SiO₂/largely crystalline HfO₂ with an oxide layer of 75% Sc and 25% Bi", "family": "dipole layers between amorphous silica and largely crystalline hafnia", "design": {"dopant": "Bi", "codopant": "Sc", "share": 75}, "added_cations_1e14_per_cm2": {"Bi": 1.81, "Sc": 5.44}, "method": "Learned potentials made this structure. NEP89 quenched the two films, and PET-MAD relaxed them, and then, with every mass set to 25 u, melted the middle of the stack at 5000 K, held it at 3200 K for 4.5 ps, cooled it to 1400 K in 9 ps and then to 100 K, and relaxed it. r²SCAN at 500 eV (PAW, Γ point, dipole correction) then relaxed it for up to 12 steps, towards 0.12 eV/Å. Atoms tagged 0 stayed where the potentials put them, and those tagged 2 moved as one body. The undoped stacks' and crystalline oxides' values were calculated beforehand in the DFT code, with the same PAW files. A threshold shift is the vacuum step of a blank, which is the same stack with a layer of HfO₂, less this stack's.", "check_against_measurements": "This method missed its check: for six elements, differences between mean shifts were 0.32 V off, where 0.25 was allowed and predicting no change gives 0.44. That supports a large change's direction, and not its size. The other quantities are unchecked. No measured shift was compared for Bi. Measured with Sc alone, in other stacks: −0.05 V for a whole film of its oxide, with fixed charge taken out (Adachi et al., ECS Transactions 11(4), 157, 2007).", "limits": "There is no silicon channel, gate metal or fixed charge, and the layer was put at the interface by hand. The potentials have no explicit long-range electrostatics. PET-MAD's energies favour large dipoles more than r²SCAN's do, so it probably exaggerates differences between layers. The slab's free faces can set its gap. The melt's height is fixed by an assumed volume for each oxide, which the added thickness mostly repeats.", "note": "This is one small glass. Its step scatters from glass to glass by 0.6 to 1.2 V, depending on the layer, so only the mean of many is a prediction. A state's shares are as the DFT code divides it among the atoms, and another division would give other shares.", "zero_of_the_shifts": "The blank only adds HfO₂ to HfO₂, which should shift nothing, yet its vacuum step lies 0.26 ± 0.05 V from that of the stack with no layer, for an unknown cause. So the zero of these shifts is unsure by about that much, and those from the blank were mostly more negative than the measured ones.", "threshold_shift_of_all_cells_V": {"mean": -0.292, "standard_error": 0.066, "cells": 126, "mean_from_the_stack_with_no_layer": -0.022}, "r2SCAN": {"vacuum_step_hafnia_less_silica_eV": -1.278, "slab_gap_eV": 4.158, "highest_filled_state_shares": {"O": 0.92, "Si": 0.0, "Hf": 0.03, "Sc": 0.04, "Bi": 0.01}, "lowest_empty_state_shares": {"O": 0.4, "Si": 0.01, "Hf": 0.08, "Sc": 0.11, "Bi": 0.4}, "threshold_shift_V": -0.314, "largest_force_left_eV_per_angstrom": 0.072, "dopants": {"Bi": {"effective_coordination_number": 2.99, "oxygen_bond_angstrom": 2.105, "share_of_its_oxygens_on_Si": 0.0, "share_of_its_oxygens_on_Hf": 0.33}, "Sc": {"effective_coordination_number": 4.98, "oxygen_bond_angstrom": 2.069, "share_of_its_oxygens_on_Si": 0.28, "share_of_its_oxygens_on_Hf": 0.6}}, "Si_O_Si_bridges": 45, "oxygens_on_one_Si": 6, "O_O_bonds": 0}, "structure_from_the_learned_potentials": {"cell_angstrom": [10.5, 10.5, 29.0], "elements": "O O O Si O O Si O O Si Si Si O O Si Si O Si O Si O Si Si Si O O Si O Si O O O Si Si O O Si O O Si O O Si O O O O O O O O O O Si O Si Si O O Si O O O O O O O O Si O O O O O O O Hf Hf Hf Hf Hf Hf O Hf O Hf O O O O Hf O Hf O O O Hf O O Hf O O O O O O Hf Hf O O O O Hf Hf O O O O O O O O O O Hf O O O O O Hf Hf Hf Hf O Hf O Hf O O O O O Hf O O O Sc Sc O Sc Sc Bi Sc O O O O O O O Bi Sc O", "tags": "10010000100000111011110111110010001010000100001011110011000110000111010121122221211111121222112222112211111121212121211121222121221122221212122111111111111111111111", "positions_angstrom": [[1.442, 2.697, 10.644], [1.394, 6.51, 7.441], [8.62, 4.161, 5.183], [0.398, 6.34, 10.949], [8.257, 10.079, 8.723], [5.277, 7.773, 5.655], [3.845, 8.242, 6.223], [9.301, 0.424, 6.622], [5.232, 8.148, 10.294], [4.896, 7.31, 8.934], [1.675, 0.043, 8.809], [8.517, 4.153, 8.311], [9.757, 8.275, 7.355], [2.667, 0.768, 7.772], [6.654, 10.112, 12.185], [7.694, 0.796, 9.763], [5.731, 3.064, 12.446], [6.628, 7.547, 6.509], [4.269, 5.954, 9.611], [2.75, 1.814, 10.772], [4.048, 2.278, 9.918], [7.456, 7.285, 12.926], [4.367, 3.67, 6.226], [4.91, 8.024, 11.891], [0.08, 2.46, 13.414], [10.039, 4.903, 11.189], [8.404, 4.895, 11.217], [9.997, 1.965, 20.059], [2.022, 5.938, 6.058], [6.277, 7.185, 8.076], [7.637, 8.866, 12.544], [3.202, 4.806, 6.092], [3.911, 0.792, 6.761], [8.727, 9.536, 7.272], [6.668, 2.103, 9.358], [3.847, 7.892, 7.827], [7.152, 2.568, 13.002], [3.892, 2.138, 5.803], [4.679, 3.568, 7.815], [0.535, 7.675, 8.161], [0.061, 2.708, 6.352], [7.101, 0.941, 12.984], [7.195, 4.681, 5.854], [7.486, 8.92, 6.441], [1.434, 8.998, 8.405], [0.747, 5.16, 5.341], [6.626, 10.427, 10.629], [3.81, 9.864, 5.98], [10.447, 7.115, 9.583], [8.898, 1.267, 10.725], [5.81, 7.091, 12.902], [3.311, 1.982, 12.332], [7.202, 4.192, 7.392], [10.064, 4.243, 6.003], [8.289, 4.457, 18.148], [3.353, 5.845, 10.946], [5.148, 2.332, 8.744], [7.341, 6.294, 5.792], [0.371, 0.977, 8.608], [4.182, 3.303, 12.74], [2.322, 0.271, 10.305], [2.702, 7.331, 5.469], [9.688, 4.899, 7.454], [8.979, 2.593, 8.428], [5.714, 4.137, 5.376], [1.838, 5.749, 10.526], [3.74, 4.626, 11.908], [8.0, 4.754, 9.682], [9.943, 1.676, 7.476], [3.494, 7.198, 11.931], [5.21, 1.019, 7.757], [2.71, 7.8, 14.808], [10.002, 0.918, 23.817], [1.235, 5.323, 14.266], [3.424, 2.168, 16.679], [1.253, 3.311, 21.801], [3.005, 4.728, 22.282], [1.252, 2.066, 23.389], [8.258, 7.31, 23.392], [9.93, 5.798, 18.021], [6.504, 4.729, 22.281], [8.323, 3.188, 19.731], [3.094, 1.957, 19.453], [8.4, 8.458, 19.627], [10.406, 6.918, 16.453], [2.788, 0.685, 17.758], [6.511, 9.39, 20.051], [8.264, 8.56, 21.809], [2.25, 7.562, 17.917], [1.254, 5.839, 22.002], [10.005, 9.974, 22.295], [1.256, 8.56, 21.808], [1.258, 3.268, 19.596], [10.235, 7.266, 19.419], [10.008, 8.607, 23.771], [3.004, 8.608, 23.765], [8.254, 2.063, 23.387], [3.002, 3.361, 23.757], [3.478, 5.327, 16.307], [6.57, 0.602, 18.17], [10.003, 3.359, 23.762], [4.753, 0.59, 21.998], [6.426, 1.869, 19.678], [10.016, 9.736, 20.17], [2.387, 10.25, 15.929], [1.02, 9.787, 18.072], [4.585, 8.591, 19.654], [4.649, 3.636, 16.268], [4.756, 5.843, 21.994], [9.952, 4.474, 20.118], [6.501, 3.36, 23.753], [4.712, 4.271, 18.244], [3.002, 9.977, 22.291], [7.881, 3.315, 16.381], [3.009, 6.166, 23.81], [7.532, 2.948, 14.482], [8.256, 0.586, 22.002], [1.231, 4.818, 18.275], [8.481, 1.908, 17.927], [3.008, 4.412, 20.185], [3.003, 0.92, 23.813], [5.104, 9.534, 12.496], [1.252, 0.588, 22.004], [4.751, 3.316, 21.798], [6.503, 9.977, 22.29], [6.445, 4.714, 16.378], [6.505, 6.166, 23.809], [4.72, 10.213, 18.147], [8.26, 3.311, 21.8], [8.256, 5.839, 21.998], [10.008, 0.62, 18.604], [4.687, 3.075, 19.804], [4.752, 2.066, 23.383], [4.757, 7.312, 23.388], [10.004, 6.164, 23.814], [10.005, 4.726, 22.286], [6.55, 4.468, 20.148], [1.256, 7.311, 23.393], [7.949, 6.946, 18.465], [6.506, 8.608, 23.762], [2.936, 9.796, 20.083], [4.755, 8.565, 21.806], [6.501, 0.92, 23.811], [1.447, 8.361, 19.676], [8.292, 9.895, 18.166], [5.064, 7.006, 18.552], [8.162, 3.497, 12.035], [3.103, 5.902, 14.492], [1.316, 8.451, 16.462], [3.996, 3.791, 14.27], [3.186, 5.871, 18.505], [6.466, 5.595, 18.3], [2.14, 9.632, 13.926], [10.2, 2.556, 11.534], [1.011, 1.875, 18.002], [6.165, 2.027, 16.802], [8.328, 6.859, 14.169], [3.044, 7.206, 20.169], [9.717, 4.094, 16.073], [0.289, 7.177, 12.288], [7.821, 6.284, 11.684], [0.921, 3.356, 15.096], [10.302, 6.958, 14.284], [0.32, 8.912, 14.643]]}, "structure_after_r2SCAN": {"cell_angstrom": [10.5, 10.5, 29.0], "elements": "O O O Si O O Si O O Si Si Si O O Si Si O Si O Si O Si Si Si O O Si O Si O O O Si Si O O Si O O Si O O Si O O O O O O O O O O Si O Si Si O O Si O O O O O O O O Si O O O O O O O Hf Hf Hf Hf Hf Hf O Hf O Hf O O O O Hf O Hf O O O Hf O O Hf O O O O O O Hf Hf O O O O Hf Hf O O O O O O O O O O Hf O O O O O Hf Hf Hf Hf O Hf O Hf O O O O O Hf O O O Sc Sc O Sc Sc Bi Sc O O O O O O O Bi Sc O", "tags": "10010000100000111011110111110010001010000100001011110011000110000111010121122221211111121222112222112211111121212121211121222121221122221212122111111111111111111111", "positions_angstrom": [[1.411, 2.703, 10.64], [1.394, 6.51, 7.441], [8.62, 4.161, 5.183], [0.358, 6.387, 10.951], [8.257, 10.079, 8.723], [5.277, 7.773, 5.655], [3.845, 8.242, 6.223], [9.301, 0.424, 6.622], [5.209, 8.169, 10.278], [4.896, 7.31, 8.934], [1.675, 0.043, 8.809], [8.517, 4.153, 8.311], [9.757, 8.275, 7.355], [2.667, 0.768, 7.772], [6.58, 10.143, 12.162], [7.681, 0.793, 9.757], [5.661, 3.168, 12.433], [6.628, 7.547, 6.509], [4.256, 5.964, 9.613], [2.728, 1.829, 10.759], [4.031, 2.281, 9.906], [7.389, 7.316, 12.895], [4.367, 3.67, 6.226], [4.857, 8.052, 11.865], [0.021, 2.424, 13.404], [10.004, 4.952, 11.218], [8.369, 4.941, 11.211], [9.81, 2.112, 20.03], [2.022, 5.938, 6.058], [6.277, 7.185, 8.076], [7.565, 8.908, 12.563], [3.202, 4.806, 6.092], [3.911, 0.792, 6.761], [8.727, 9.536, 7.272], [6.663, 2.11, 9.362], [3.847, 7.892, 7.827], [7.072, 2.621, 12.965], [3.892, 2.138, 5.803], [4.679, 3.568, 7.815], [0.535, 7.675, 8.161], [0.061, 2.708, 6.352], [6.991, 0.996, 12.936], [7.195, 4.681, 5.854], [7.486, 8.92, 6.441], [1.434, 8.998, 8.405], [0.747, 5.16, 5.341], [6.599, 10.422, 10.6], [3.81, 9.864, 5.98], [10.408, 7.135, 9.572], [8.871, 1.272, 10.726], [5.749, 7.114, 12.87], [3.278, 2.007, 12.322], [7.202, 4.192, 7.392], [10.064, 4.243, 6.003], [8.107, 4.577, 18.098], [3.302, 5.882, 10.922], [5.148, 2.332, 8.744], [7.341, 6.294, 5.792], [0.371, 0.977, 8.608], [4.104, 3.354, 12.726], [2.312, 0.278, 10.307], [2.702, 7.331, 5.469], [9.688, 4.899, 7.454], [8.979, 2.593, 8.428], [5.714, 4.137, 5.376], [1.79, 5.792, 10.501], [3.642, 4.654, 11.883], [8.005, 4.772, 9.671], [9.943, 1.676, 7.476], [3.438, 7.238, 11.896], [5.21, 1.019, 7.757], [2.44, 7.851, 14.748], [9.812, 1.057, 23.778], [1.08, 5.329, 14.244], [3.268, 2.255, 16.672], [1.062, 3.45, 21.763], [2.815, 4.868, 22.244], [1.062, 2.205, 23.35], [8.068, 7.45, 23.354], [9.74, 5.914, 18.045], [6.314, 4.869, 22.243], [8.122, 3.328, 19.695], [2.907, 2.091, 19.414], [8.211, 8.59, 19.598], [10.235, 6.983, 16.443], [2.599, 0.775, 17.724], [6.319, 9.527, 20.012], [8.074, 8.699, 21.771], [2.082, 7.698, 17.887], [1.064, 5.978, 21.963], [9.815, 10.114, 22.256], [1.066, 8.7, 21.77], [1.086, 3.383, 19.556], [10.05, 7.411, 19.397], [9.818, 8.746, 23.733], [2.814, 8.748, 23.726], [8.064, 2.203, 23.348], [2.812, 3.5, 23.719], [3.306, 5.412, 16.271], [6.384, 0.715, 18.135], [9.813, 3.499, 23.724], [4.563, 0.73, 21.96], [6.22, 1.997, 19.628], [9.82, 9.876, 20.143], [2.2, 10.331, 15.891], [0.804, 9.9, 18.042], [4.395, 8.717, 19.609], [4.483, 3.724, 16.241], [4.566, 5.982, 21.955], [9.749, 4.627, 20.073], [6.311, 3.499, 23.714], [4.545, 4.391, 18.208], [2.812, 10.116, 22.253], [7.718, 3.407, 16.344], [2.819, 6.305, 23.772], [7.438, 2.978, 14.452], [8.066, 0.726, 21.964], [1.048, 4.922, 18.246], [8.28, 2.025, 17.913], [2.828, 4.548, 20.145], [2.813, 1.06, 23.775], [5.034, 9.564, 12.462], [1.061, 0.728, 21.966], [4.561, 3.456, 21.76], [6.313, 10.117, 22.252], [6.277, 4.808, 16.319], [6.315, 6.306, 23.771], [4.535, 10.33, 18.109], [8.069, 3.45, 21.762], [8.066, 5.979, 21.96], [9.814, 0.756, 18.589], [4.495, 3.203, 19.772], [4.562, 2.206, 23.344], [4.567, 7.452, 23.35], [9.814, 6.304, 23.776], [9.815, 4.865, 22.248], [6.371, 4.601, 20.105], [1.065, 7.451, 23.355], [7.769, 7.058, 18.468], [6.316, 8.748, 23.724], [2.744, 9.936, 20.028], [4.565, 8.704, 21.768], [6.311, 1.059, 23.773], [1.264, 8.492, 19.648], [8.105, 10.011, 18.132], [4.879, 7.126, 18.521], [8.109, 3.54, 12.018], [2.928, 5.97, 14.461], [1.084, 8.564, 16.452], [3.873, 3.847, 14.248], [3.007, 5.993, 18.465], [6.281, 5.713, 18.235], [1.901, 9.705, 13.884], [10.156, 2.584, 11.53], [0.83, 1.985, 17.972], [5.986, 2.131, 16.753], [8.239, 6.845, 14.137], [2.856, 7.336, 20.141], [9.561, 4.119, 16.021], [0.255, 7.242, 12.278], [7.775, 6.343, 11.635], [0.782, 3.381, 15.102], [10.206, 6.99, 14.277], [0.097, 8.994, 14.617]]}, "run_times": ["melt and quench of 2 cells with the learned potential PET-MAD, 64 runs (164 atoms): 3,296 to 5,388 s each on 4 vCPUs (AMD EPYC).", "r²SCAN relaxation, 126 runs (164 atoms): 92 to 1,962 s each on 16 vCPUs (AMD EPYC, Intel Xeon).", "HSE06 single point, 4 runs (164 atoms): 405 to 858 s each on 16 vCPUs (AMD EPYC, Intel Xeon)."]}